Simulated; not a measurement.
{"formula": "Cu2ZnSiTe4", "space_group": "I-42m", "property": "infrared spectrum", "method": {"name": "r²SCAN+rVV10, from the harmonic vibrations at Γ and the Born charges, with the response to a field in r²SCAN", "program": "dft", "known_error": "In our tests of r²SCAN on 200 measured infrared and Raman lines of 41 crystals, half of the frequencies were within 1.6% and nine in ten within 7%, soft ones worst, but no intensity was compared with a measurement."}, "notes": ["By symmetry, the optical modes are 2A1 + 2B1, seen in Raman spectra alone; 4B2 + 6E, seen in both Raman and infrared spectra; and A2, seen in neither.", "The lines are at their harmonic, transverse frequencies. Stability away from Γ wasn't calculated. Only some are described one by one, mostly the strongest. Intensities are areas, averaged over directions and for a mole of the formula as it's written. A relative one has the largest as 100. Brackets give the direction of the field that is absorbed. Only the main shares of the kinetic energy are given. A line with no motion named may still stretch bonds.", "The values leave out spin–orbit coupling.", "The remaining notes are on the crystal's structure and ground state.", "r²SCAN+rVV10 puts Cu's and Ag's filled d levels too high, so such a compound's gap is typically 0.6 to 1.1 eV too narrow, and can close.", "With spin–orbit coupling a gap in r²SCAN+rVV10 is usually too narrow, so it needn't be nearer the real one than the gap without."], "values": {"infrared_active_lines": 10, "strongest_line_cm-1": 324, "its_intensity_km_per_mol": 403, "total_intensity_km_per_mol": 975, "highest_polar_longitudinal_frequency_cm-1": 358, "lines": [{"frequency_cm-1": 55, "symmetry": "E (⊥ c)", "relative_intensity": 0, "raman_active": true, "kinetic_energy": "Te 58%, Cu 21%, Zn 20%"}, {"frequency_cm-1": 155, "symmetry": "E (⊥ c)", "relative_intensity": 30, "raman_active": true, "kinetic_energy": "Zn 43%, Cu 42%"}, {"frequency_cm-1": 156, "symmetry": "B2 (∥ c)", "relative_intensity": 3, "raman_active": true, "kinetic_energy": "Cu 80%, Te 16%", "motion": "stretches Cu–Te"}, {"frequency_cm-1": 175, "symmetry": "E (⊥ c)", "relative_intensity": 33, "raman_active": true, "kinetic_energy": "Te 41%, Cu 33%, Zn 25%", "motion": "stretches Cu–Te"}, {"frequency_cm-1": 184, "symmetry": "E (⊥ c)", "relative_intensity": 12, "raman_active": true, "kinetic_energy": "Cu 60%, Te 40%", "motion": "stretches Cu–Te"}, {"frequency_cm-1": 185, "symmetry": "B2 (∥ c)", "relative_intensity": 12, "raman_active": true, "kinetic_energy": "Zn 51%, Te 47%"}, {"frequency_cm-1": 324, "symmetry": "E (⊥ c)", "relative_intensity": 100, "raman_active": true, "kinetic_energy": "Si 89%", "motion": "stretches Si–Te"}, {"frequency_cm-1": 352, "symmetry": "B2 (∥ c)", "relative_intensity": 52, "raman_active": true, "kinetic_energy": "Si 88%", "motion": "stretches Si–Te"}], "all_absorbing_lines_cm-1": [55, 86, 86, 155, 156, 175, 184, 185, 324, 352], "their_relative_intensities": [0, 1, 0, 30, 3, 33, 12, 12, 100, 52]}, "structure": {"cell": {"a": 5.948, "c": 11.838}, "sites": [["Cu", "4d", 0, 0.5, 0.25], ["Zn", "2a", 0, 0, 0], ["Si", "2b", 0, 0, 0.5], ["Te", "8i", 0.2423, 0.2423, 0.3703]], "relaxed_in": "r²SCAN+rVV10", "starting_structure": "a calculated one from the Materials Project"}, "ground_state": {"method": "r²SCAN+rVV10", "program": "dft", "energy_above_hull_meV_per_atom": 9, "magnetic_order": "none"}, "notes_on_the_results": {"notes": ["The Born charges, as means over directions and each element's atoms, are 0.69 for Cu, 2.17 for Zn, 2.18 for Si and −1.43 for Te."]}, "run_times": {"this_property": ["r²SCAN+rVV10 finite-difference Γ-point phonons with their ground state (8 atoms, 200 k-points): 4.2 min on 16 vCPUs (Intel Xeon).", "r²SCAN DFPT permittivity and Born charges with their ground state (8 atoms, 200 k-points, 1,344-point k-mesh for the field's response in a reduced basis): 8.1 min on 16 vCPUs (AMD EPYC).", "Together these used 3.3 vCPU-hours."]}}